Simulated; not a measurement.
{"formula": "K5BaH7", "space_group": "Cmcm", "property": "relaxed structure and formation energy", "method": {"name": "r²SCAN", "program": "dft", "known_error": "On compounds other than oxides and halides in our tests, it missed measured formation enthalpies by 0.06 eV per atom and volumes by 1.6% on average. Its competing phases and elements may have used any of our builds. Put on one zero, their energies agreed within 0.13 meV per atom in nine of ten, but about one magnetic run in fifty ended in another state."}, "notes": ["A learned potential took the relaxation's first steps, and DFT finished it. No distortion of lower symmetry was looked for, except any that an order of spins or orbitals brings, so the crystal may be unstable against one.", "The hull is built from a list of measured and predicted phases of these elements, in the same method. Most of those were relaxed by a learned potential and then loosely by DFT, which in a few left the potential's cell as it was.", "The formation energy leaves out zero-point energy, which matters with so much hydrogen.", "A label such as K1 counts that element's sites, in the structure's order.", "The formation energy is relative to bcc K, bcc Ba and H₂ molecules.", "Our list of phases has no other structure of this formula, so none was compared.", "The gap in r²SCAN is typically 20 to 30% too narrow, by our tests."], "structure": {"cell": {"a": 3.931, "b": 13.173, "c": 22.307}, "sites": [["K", "4a", 0, 0, 0], ["K", "8f", 0, 0.2755, 0.0764], ["K", "8f", 0, 0.455, 0.654], ["Ba", "4c", 0, 0.8021, 0.25], ["H", "4c", 0, 0.433, 0.25], ["H", "8f", 0, 0.0962, 0.6221], ["H", "8f", 0, 0.1979, 0.1851], ["H", "8f", 0, 0.3666, 0.5376]], "relaxed_in": "r²SCAN", "before_relaxation": {"source": "a calculated one from the Alexandria database", "space_group": "Cmcm", "cell": {"a": 3.923, "b": 13.126, "c": 22.131}, "sites": [["K", "4a", 0, 0, 0], ["K", "8f", 0, 0.2748, 0.0766], ["K", "8f", 0, 0.4564, 0.654], ["Ba", "4c", 0, 0.8016, 0.25], ["H", "4c", 0, 0.4327, 0.25], ["H", "8f", 0, 0.0979, 0.6233], ["H", "8f", 0, 0.1966, 0.1855], ["H", "8f", 0, 0.3673, 0.5375]]}}, "values": {"formation_energy_eV_per_atom": -0.337, "energy_above_hull_meV_per_atom": 34, "cohesive_energy_eV_per_atom": 2.08, "band_gap_eV": 3.26, "gap_is_direct": false, "least_direct_gap_eV": 3.31, "density_g_per_cm3": 1.95, "volume_Å3_per_atom": 22.21, "magnetic_order": "none", "dimensions_of_bonding": 3, "is_polar": false, "nearest_neighbours_Å": {"K–H": 2.6, "Ba–H": 2.61}, "neighbours": {"K1": "6 H (4 at 2.77 and 2 at 3.00 Å) [KH₆ octahedron]", "K2 and K3": "6 H at 2.60 to 2.90 Å [KH₆ octahedron, uneven bonds, angles 80 to 101°]", "Ba": "8 H (2 at 2.61, 4 at 2.80 and 2 at 3.15 Å)", "H1": "2 K at 2.60 Å and 2 Ba at 2.61 Å", "H2": "5 K (2 at 2.79, 2 at 2.80 and 1 at 3.00 Å) and 1 Ba at 3.15 Å", "H3": "3 K (1 at 2.63 and 2 at 2.90 Å) and 2 Ba at 2.80 Å", "H4": "6 K (2 at 2.77, 1 at 2.81 and 3 at 2.85 Å)"}, "shortest_distances_of_other_pairs_Å": {"K–K": 3.93, "Ba–Ba": 3.93}, "lowest_mixture_of_other_formulas": [{"formula": "KH", "space_group": "Fm-3m", "share_of_atoms": 0.769, "formation_energy_eV_per_atom": -0.292, "structure_is_from": "the Materials Project"}, {"formula": "BaH2", "space_group": "Pnma", "share_of_atoms": 0.231, "formation_energy_eV_per_atom": -0.637, "structure_is_from": "the Materials Project"}], "energy_above_that_mixture_meV_per_atom": 34}, "notes_on_the_results": {"notes": ["Through its 8 H, Ba shares faces with 2 Ba. That count leaves out K.", "No moments survive from a start with parallel spins.", "The band gap is indirect, from the zone-boundary point k = (0, 1, 0) to Γ. The least direct gap lies at Γ. Here k is in the reciprocal axes of the conventional cell."]}, "run_times": {"relaxation_and_ground_state": ["The learned potential PET-MAD, first guess at the structure, which DFT may not use (26 atoms): 17 s on 4 vCPUs (AMD EPYC).", "r²SCAN single point (26 atoms, 20 k-points, spin-polarised): 35 s on 4 vCPUs (Intel Xeon).", "r²SCAN single point (26 atoms, 80 k-points): 8 s on 16 vCPUs (AMD EPYC).", "r²SCAN relaxation (26 atoms, 20 k-points, 5 steps): 9 s on 16 vCPUs (Intel Xeon).", "r²SCAN single point with band energies, 2 runs (26 atoms, 20 k-points): 7 s (bands at 48 k-points) and 10 s (bands at 18 k-points) on 16 vCPUs.", "r²SCAN single point with band energies (26 atoms, 20 k-points, bands at 7 k-points): 17 s on 4 vCPUs (Intel Xeon).", "Together these used 14 vCPU-minutes."]}}